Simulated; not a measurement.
{"formula": "PbBiO2Cl", "space_group": "Cmcm", "property": "relaxed structure and ground state", "method": {"name": "rev-vdW-DF2", "program": "VASP 6.6.1", "in_general": "The crystal is relaxed with density functional theory in VASP, a plane-wave PAW code, using rev-vdW-DF2, a nonlocal van der Waals functional, with spin. DFT starts from a learned potential's guess (PET-MAD or PET-OMat) where that lies near the starting structure, and from the starting structure too where the guess goes far. A few collinear magnetic orders are tried wherever a moment survives, and the relaxation keeps the starting symmetry unless such an order lowers it. All this is at 0 K, for perfectly ordered crystals, without zero-point energy, spin–orbit coupling or a Hubbard U. VASP gives the energies, forces and stresses, and our own optimiser moves the atoms and the cell, with the stress corrected for the finite cutoff.", "caveats": ["Spin–orbit coupling, which is left out, may narrow this gap. In our tests on 266 insulators with bismuth, pooled over methods from PBE and r²SCAN to hybrids and G₀W₀, it took 0.45 eV off the gap in the median, and up to 1.7."]}, "values": {"volume_Å3_per_atom": 19.74, "density_g_per_cm3": 8.14, "formation_energy_eV_per_atom": -1.41, "band_gap_eV": 2.05, "least_direct_gap_eV": 2.08, "magnetic_order": "none"}, "structure": {"cell": {"a": 5.664, "b": 12.413, "c": 5.616}, "sites": [["Pb", "4c", 0, 0.108, 0.25], ["Bi", "4c", 0, 0.41, 0.25], ["O", "8e", 0.262, 0, 0], ["Cl", "4c", 0, 0.7546, 0.25]], "relaxed_in": "rev-vdW-DF2", "starting_structure": "a measured one from the Crystallography Open Database", "before_relaxation": {"space_group": "Cmcm", "cell": {"a": 5.627, "b": 12.425, "c": 5.575}, "sites": [["Pb", "4c", 0, 0.115, 0.25], ["Bi", "4c", 0, 0.41, 0.25], ["O", "8e", 0.25, 0, 0], ["Cl", "4c", 0, 0.75, 0.25]]}}, "measured": ["Measured at an unlisted temperature: a = 5.627 Å, b = 12.425 Å and c = 5.575 Å (Arkiv for Mineralogi och Geologi 2, 565, 1960; COD 9012425). The relaxed volume is 1.3% larger. In the measured cell, the relaxed fractional coordinates put every atom within 0.09 Å of its measured place."], "notes_on_the_results": {"notes": ["Relaxed PbBiO₂Cl: space group Cmcm, 10 atoms in the primitive cell, 19.74 Å³ per atom, 8.14 g/cm³", "Neighbours: Pb has 4 O at 2.44 Å and 4 Cl (2 at 3.29 and 2 at 3.37 Å). Bi has 4 O at 2.24 Å [BiO₄, all to one side, with angles of 74, 77 and 120°]. O has 2 Bi at 2.24 Å and 2 Pb at 2.44 Å. Cl has 4 Pb (2 at 3.29 and 2 at 3.37 Å). The shortest Bi–Bi distance is 3.59 Å, Pb–Bi 3.75 Å and Pb–Pb 3.88 Å.", "Formation energy: −1.410 eV per atom, from fcc Pb (space group Fm-3m), rhombohedral Bi (space group R-3m), O₂ molecules and Cl₂ molecules.", "Magnetism: no moments survive from a start with parallel spins.", "Band gap (rev-vdW-DF2): 2.05 eV, indirect, from a point near k = (0.57, 0, 0.43) to Γ. The least direct gap is 2.08 eV, at Γ. Spin–orbit coupling, which is left out, may narrow this gap. In our tests on 266 insulators with bismuth, pooled over methods from PBE and r²SCAN to hybrids and G₀W₀, it took 0.45 eV off the gap in the median, and up to 1.7. Here k is in the reciprocal axes of the conventional cell."]}, "run_times": {"this_calculation": ["VASP, rev-vdW-DF2 single point (10 atoms, 36 k-points, spin-polarised, light settings): 66 s on 16 vCPUs (AMD EPYC).", "The learned potential PET-OMat, finite-difference Hessian to precondition DFT's relaxation, 2 runs (10 atoms): 9 to 12 s each on 4 vCPUs (AMD EPYC).", "VASP, rev-vdW-DF2 relaxation, 2 runs (10 atoms): 3.0 min (120 k-points, 3 steps) and 3.8 min (36 k-points, 4 steps) on 16 vCPUs (AMD EPYC).", "VASP, rev-vdW-DF2 single point with band energies (10 atoms, 48 k-points, bands at 117 k-points): 2.6 min on 16 vCPUs (Intel Xeon).", "Together these used 2.8 vCPU-hours."]}}